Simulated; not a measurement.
{"formula": "Na2CdSnS4", "space_group": "I-4", "property": "Seebeck coefficient against doping and temperature", "of": {"carriers": "holes"}, "method": {"name": "Boltzmann equation at a constant relaxation time, on HSE06's bands with spin–orbit coupling, as our own script fitted them to its levels and r²SCAN's", "program": "The DFT code and BoltzTraP2 26.3.1", "known_error": "In our only tests with gaps over 1 eV in r²SCAN, on three oxides and TiCoSb, whose gaps reach 2.2 eV, it fell short of all 14 measured coefficients, typically by a third."}, "notes": ["BoltzTraP2 interpolated the bands from 169 k-points that symmetry leaves distinct, and misses further points near the edges by about 1 meV.", "Each mass is that of one parabolic band with as many holes and the same conductivity or Seebeck coefficient.", "The values without an axis are for grains of all orientations side by side.", "While one sign of carrier conducts, the coefficient depends on how the relaxation time changes with energy, and not on its length. The second set of values has scattering in proportion to the density of states, which in doped crystals missed measurements by more, nearly always falling short, and sometimes had the wrong sign.", "Doping only moves the Fermi level in the static crystal's bands, which is crude at 10²¹ per cm³. Phonon drag and polarons are left out, and whether the crystal can be so doped or so heated isn't calculated.", "The remaining notes are on the crystal's structure and ground state.", "The gap in r²SCAN+rVV10 is typically 20 to 30% too narrow, by our tests."], "caution": "Some of these results are doubtful; see the notes after them.", "structure": {"cell": {"a": 6.538, "c": 9.685}, "sites": [["Na", "2a", 0, 0, 0], ["Na", "2c", 0, 0.5, 0.25], ["Cd", "2b", 0, 0, 0.5], ["Sn", "2d", 0, 0.5, 0.75], ["S", "8g", 0.2122, 0.2657, 0.6243]], "relaxed_in": "r²SCAN+rVV10", "starting_structure": "a calculated one from the Materials Project"}, "values": {"net_doping_per_cm3": [1e+18, 1e+19, 1e+20, 1e+21], "seebeck_coefficient_microvolt_per_K": {"300 K": [483, 290, 129, 69], "600 K": [618, 422, 239, 112], "900 K": [704, 506, 314, 148]}, "seebeck_coefficient_with_scattering_by_density_of_states_microvolt_per_K": {"300 K": [412, 219, 59, -24], "600 K": [520, 323, 137, 0], "900 K": [599, 401, 207, 41]}, "seebeck_coefficient_by_axis_microvolt_per_K": {"a": {"300 K": [498, 305, 145, 74], "600 K": [640, 443, 259, 119], "900 K": [720, 522, 328, 157]}, "c": {"300 K": [470, 276, 111, 58], "600 K": [593, 396, 214, 98], "900 K": [681, 483, 292, 133]}}, "conductivity_over_relaxation_time_1e18_per_ohm_m_s": {"300 K": [0.029, 0.29, 2.4, 14], "600 K": [0.02, 0.19, 1.8, 11], "900 K": [0.012, 0.12, 1.2, 8.7]}, "conductivity_over_relaxation_time_by_axis_1e18_per_ohm_m_s": {"a": {"300 K": [0.02, 0.2, 1.9, 14], "600 K": [0.016, 0.16, 1.5, 11], "900 K": [0.011, 0.11, 1.1, 8.4]}, "c": {"300 K": [0.047, 0.45, 3.5, 14], "600 K": [0.027, 0.26, 2.3, 12], "900 K": [0.015, 0.15, 1.4, 9.2]}}, "fermi_level_below_the_valence_band_top_eV": {"300 K": [-0.08, -0.02, 0.07, 0.21], "600 K": [-0.24, -0.12, 0.01, 0.18], "900 K": [-0.44, -0.26, -0.08, 0.13]}, "conductivity_mass_in_electron_masses": {"300 K": [0.96, 0.98, 1.2, 2.0], "600 K": [1.4, 1.5, 1.6, 2.5], "900 K": [2.3, 2.3, 2.4, 3.2]}, "seebeck_mass_in_electron_masses": {"300 K": [0.92, 0.94, 1.1, 2.4], "600 K": [1.3, 1.3, 1.4, 2.1], "900 K": [1.7, 1.7, 1.8, 2.0]}, "highest_power_factor_over_relaxation_time_1e10_W_per_m_K2_s": {"300 K": 6.8, "600 K": 14, "900 K": 19}, "doping_at_that_power_factor_per_cm3": {"300 K": 1e+21, "600 K": 7e+20, "900 K": 8e+20}, "seebeck_coefficient_at_that_power_factor_microvolt_per_K": {"300 K": 69, "600 K": 128, "900 K": 166}, "with_a_coefficient_of_at_least_100_microvolt_per_K": {"highest_power_factor_over_relaxation_time_1e10_W_per_m_K2_s": {"300 K": 4.2}, "doping_at_that_power_factor_per_cm3": {"300 K": 2e+20}, "seebeck_coefficient_at_that_power_factor_microvolt_per_K": {"300 K": 100}}, "gap_of_these_bands_eV": 2.97}, "ground_state": {"method": "r²SCAN+rVV10", "program": "dft", "energy_above_hull_meV_per_atom": 49, "magnetic_order": "none"}, "notes_on_the_results": {"notes": ["The bands are r²SCAN's, corrected by a fit to HSE06's own levels at 49 k-points. Near the edges the fit misses a point that is left out of it by about 2 meV, on average.", "The bands have a gap of 2.97 eV, against a gap of 2.42 eV in r²SCAN with spin–orbit coupling.", "Within 0.3 eV of their top, the valence bands have maxima at Γ (one valley), at the zone-boundary point k = (0.5, 0.5, 0) (one valley, 0.22 eV lower) and at the zone-boundary point k = (0.5, 0.5, 0) (one valley, 0.22 eV lower). Here k is in the reciprocal axes of the conventional cell. Valleys with a barrier of under 15 meV between them count as one.", "The highest power factor is sought among the dopings of 10¹⁷ to 10²¹ per cm³ that give the coefficient the carriers' own sign, and leave the Fermi level within 0.5 eV of the gap. At 300 K it is still rising at one of those limits. At 300 K its coefficient is under 100 μV/K in size, so the carriers' own conduction of heat would leave a poor thermoelectric.", "The remaining notes are on the crystal's structure and ground state.", "The crystal's relaxation began in space group C2 with 8 atoms in the primitive cell, and ended within 0.03 Å of the higher symmetry of space group I-4."]}, "run_times": {"this_property": ["r²SCAN single point, 2 runs (8 atoms): 8 s (48 k-points) and 17 s (192 k-points) on 4 vCPUs (AMD EPYC).", "r²SCAN single point with band energies, 2 runs (8 atoms, 48 k-points): 14 s (bands at 5 k-points) and 18 s (bands at 109 k-points) on 4 vCPUs (AMD EPYC).", "r²SCAN+SOC single point with band energies, 4 runs (8 atoms, 48 k-points): from 9 s (bands at 10 k-points) to 29 s (bands at 82 k-points) on 16 vCPUs, summing to 68 s.", "Gaussian-process model of a hybrid's correction to the bands, 3 runs: 2 s each on 4 vCPUs, summing to 6 s.", "HSE06+SOC single point with band energies, 2 runs (8 atoms, 3×3×3 k-mesh, light settings): 2.5 min (bands at 17 k-points) and 4.0 min (bands at 22 k-points) on 16 vCPUs (Intel Xeon).", "BoltzTraP2, band interpolation and Boltzmann transport (8 atoms, 14 bands, 169 irreducible k-points): 9 s on 4 vCPUs (AMD EPYC).", "BoltzTraP2, band interpolation and search for valleys (8 atoms, 14 bands, 169 irreducible k-points): 4 s on 4 vCPUs (AMD EPYC).", "Together these used 2.1 vCPU-hours."]}}